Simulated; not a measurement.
{"material": "amorphous SiO₂/largely crystalline HfO₂ with an oxide layer of 50% Sm and 50% V", "family": "dipole layers between amorphous silica and largely crystalline hafnia", "design": {"dopant": "Sm", "codopant": "V", "share": 50}, "added_cations_1e14_per_cm2": {"Sm": 3.63, "V": 3.63}, "method": "Learned potentials made this structure. NEP89 quenched the two films, and PET-MAD relaxed them, and then, with every mass set to 25 u, melted the middle of the stack at 5000 K, held it at 3200 K for 4.5 ps, cooled it to 1400 K in 9 ps and then to 100 K, and relaxed it. r²SCAN in our DFT code at 500 eV (PAW, Γ point, dipole correction) then relaxed it for up to 12 steps, towards 0.12 eV/Å. Atoms tagged 0 stayed where the potentials put them, and those tagged 2 moved as one body. The undoped stacks' and crystalline oxides' values were calculated beforehand in our DFT code, with the same PAW files. A threshold shift is the vacuum step of a blank, which is the same stack with a layer of HfO₂, less this stack's. The learned potential is poor for open 4f shells, so it melted Y in place of Sm, and only the DFT relaxation tells the two apart. There Sm is trivalent, with its 4f electrons held in the core, so their levels are left out of the gap.", "check_against_measurements": "This method missed its check: for six elements, differences between mean shifts were 0.32 V off, where 0.25 was allowed and predicting no change gives 0.44. That supports a large change's direction, and not its size. The other quantities are unchecked. No measured shift was compared for Sm. No measured shift was compared for V.", "limits": "There is no silicon channel, gate metal or fixed charge, and the layer was put at the interface by hand. The potentials have no explicit long-range electrostatics. PET-MAD's energies favour large dipoles more than r²SCAN's do, so it probably exaggerates differences between layers. The slab's free faces can set its gap. The melt's height is fixed by an assumed volume for each oxide, which the added thickness mostly repeats.", "note": "This is one small glass. Its step scatters from glass to glass by 0.6 to 1.2 V, depending on the layer, so only the mean of many is a prediction. A state's shares are as our DFT code divides it among the atoms, and another division would give other shares.", "caution": "Some of these results are doubtful; see the notes after them.", "zero_of_the_shifts": "The blank only adds HfO₂ to HfO₂, which should shift nothing, yet its vacuum step lies 0.26 ± 0.05 V from that of the stack with no layer, for an unknown cause. So the zero of these shifts is unsure by about that much, and those from the blank were mostly more negative than the measured ones. This layer's mean shift is negative from the blank and positive from the stack with no layer, so the calculation doesn't show which way it moves a threshold.", "threshold_shift_of_all_cells_V": {"mean": -0.241, "standard_error": 0.066, "cells": 127, "mean_from_the_stack_with_no_layer": 0.026}, "r2SCAN": {"vacuum_step_hafnia_less_silica_eV": -1.528, "slab_gap_eV": 1.812, "highest_filled_state_shares": {"O": 0.94, "Si": 0.01, "Hf": 0.02, "V": 0.0, "Sm": 0.02}, "lowest_empty_state_shares": {"O": 0.26, "Si": 0.0, "Hf": 0.02, "V": 0.71, "Sm": 0.0}, "threshold_shift_V": 0.522, "largest_force_left_eV_per_angstrom": 1.088, "dopants": {"Sm": {"effective_coordination_number": 5.92, "oxygen_bond_angstrom": 2.318, "share_of_its_oxygens_on_Si": 0.1, "share_of_its_oxygens_on_Hf": 0.81}, "V": {"effective_coordination_number": 4.6, "oxygen_bond_angstrom": 1.789, "share_of_its_oxygens_on_Si": 0.16, "share_of_its_oxygens_on_Hf": 0.68}}, "Si_O_Si_bridges": 44, "oxygens_on_one_Si": 8, "O_O_bonds": 0}, "structure_from_the_learned_potentials": {"cell_angstrom": [10.5, 10.5, 30.0], "elements": "O Si O Si O O O O O O Si O Si O O O O Si O Si O O O Si O O Si O O O O Si Si Si O O Si O Si O O O O O O O Si Si Si O Si O Si Si O Si O O O O Si O Si Si O O O O O O Si O O Hf O O Hf Hf Hf Hf O Hf O O Hf O Hf Hf Hf Hf O Hf O O O Hf O O Hf Hf O O O O O O O O O O O Hf Hf O O O O O Hf O Hf Hf O Hf Hf O O O Hf O O O O O O O Hf O O O O O O O O O V O Sm Sm O O O V O O Sm O O O O Sm O V O O V O", "tags": "011100111010010010100100011001100000111000110001110100000111101111111011211212222112122221111221122112222122121211212221211211122221121111121211111111111111111111111111", "positions_angstrom": [[3.092, 1.121, 7.844], [7.134, 1.317, 14.865], [5.253, 5.935, 10.164], [5.736, 9.221, 10.917], [2.183, 6.984, 6.053], [3.866, 6.94, 8.094], [1.682, 2.087, 9.985], [1.088, 1.102, 12.502], [5.126, 2.425, 12.53], [9.058, 6.115, 8.762], [2.771, 9.28, 10.711], [5.565, 9.463, 7.686], [1.804, 0.98, 8.81], [10.489, 6.208, 10.819], [3.583, 2.873, 6.03], [0.832, 9.074, 6.692], [9.702, 1.817, 10.529], [8.568, 6.41, 7.252], [1.902, 7.93, 10.778], [7.041, 9.083, 8.248], [3.903, 4.361, 8.327], [7.474, 1.588, 13.296], [1.005, 6.893, 8.365], [4.42, 4.039, 6.813], [9.868, 6.897, 6.363], [5.807, 7.944, 11.892], [6.447, 1.595, 12.009], [9.535, 0.22, 5.684], [8.294, 2.97, 8.313], [5.605, 3.943, 14.692], [4.302, 9.165, 10.182], [8.001, 0.454, 6.216], [0.483, 0.132, 6.418], [3.167, 1.306, 6.239], [6.786, 10.088, 5.478], [8.024, 4.979, 6.629], [5.844, 5.531, 14.379], [8.76, 4.205, 10.571], [8.992, 5.76, 10.31], [7.524, 7.674, 7.494], [7.779, 2.079, 6.038], [0.487, 0.898, 7.865], [6.947, 9.021, 9.834], [2.804, 0.169, 14.709], [7.997, 10.326, 7.746], [5.934, 3.531, 7.02], [3.774, 6.914, 6.449], [8.489, 2.74, 9.959], [4.813, 2.686, 14.11], [1.946, 10.091, 9.602], [7.532, 3.424, 6.962], [5.861, 5.527, 12.738], [3.947, 5.738, 9.2], [5.308, 9.598, 6.089], [4.627, 8.132, 5.738], [0.841, 7.464, 6.841], [4.285, 0.281, 5.672], [7.104, 2.207, 10.661], [5.989, 0.082, 11.717], [7.795, 2.467, 15.827], [0.667, 2.151, 11.294], [4.343, 5.45, 5.985], [1.328, 6.676, 9.962], [6.161, 6.425, 11.451], [0.637, 3.584, 11.963], [7.925, 2.714, 18.606], [9.451, 0.961, 16.93], [2.566, 5.632, 10.045], [7.754, 6.46, 11.075], [1.712, 0.873, 5.607], [1.897, 10.431, 13.346], [1.816, 6.361, 13.832], [3.636, 3.097, 22.515], [6.324, 1.285, 19.152], [9.176, 4.406, 16.919], [8.837, 8.344, 24.469], [3.764, 10.169, 20.419], [10.134, 3.092, 24.098], [2.222, 8.345, 22.997], [4.886, 3.093, 24.099], [6.357, 10.093, 22.707], [3.763, 0.19, 16.572], [9.882, 8.809, 16.45], [8.886, 6.592, 22.512], [9.267, 10.085, 20.388], [8.836, 1.346, 24.469], [10.133, 6.592, 24.097], [10.135, 10.092, 24.098], [7.47, 1.343, 22.994], [6.216, 5.192, 19.429], [7.671, 4.735, 20.823], [3.938, 3.151, 20.452], [7.204, 5.992, 15.041], [8.886, 10.092, 22.512], [3.588, 8.346, 24.473], [0.978, 7.712, 14.903], [2.044, 7.689, 16.626], [3.587, 4.85, 24.473], [2.221, 4.846, 22.998], [6.692, 8.315, 18.96], [4.786, 4.995, 20.809], [0.778, 4.843, 24.52], [3.587, 1.346, 24.472], [8.837, 4.844, 24.47], [1.108, 6.595, 22.708], [2.994, 6.519, 18.837], [8.887, 3.093, 22.511], [6.03, 8.342, 24.517], [2.782, 8.274, 20.766], [6.359, 3.092, 22.709], [2.546, 3.053, 19.115], [4.885, 10.092, 24.098], [4.011, 6.98, 16.735], [2.354, 4.463, 16.724], [6.029, 1.343, 24.52], [10.325, 8.308, 20.582], [1.108, 3.093, 22.71], [1.108, 10.095, 22.709], [7.472, 4.843, 22.994], [7.723, 1.354, 20.84], [2.22, 1.344, 22.998], [9.294, 6.57, 20.351], [7.766, 8.403, 20.73], [7.47, 8.344, 22.994], [1.305, 1.36, 19.036], [4.926, 1.39, 20.635], [2.134, 1.661, 16.924], [3.636, 10.094, 22.514], [4.884, 6.592, 24.098], [6.357, 6.592, 22.707], [3.637, 6.596, 22.513], [10.219, 4.734, 20.462], [4.583, 6.349, 14.999], [0.779, 8.343, 24.521], [2.431, 5.103, 20.851], [5.553, 3.314, 19.136], [9.126, 3.027, 20.388], [0.586, 3.25, 15.141], [0.184, 10.165, 18.882], [0.779, 1.342, 24.522], [2.81, 10.281, 18.577], [6.029, 4.842, 24.52], [7.835, 6.492, 18.931], [5.495, 9.804, 19.522], [0.817, 9.302, 13.76], [7.953, 10.217, 18.721], [3.626, 6.538, 20.501], [5.241, 1.084, 17.507], [1.282, 8.316, 18.728], [0.366, 4.907, 13.56], [9.954, 6.475, 14.932], [5.467, 1.375, 14.914], [2.414, 1.189, 20.836], [2.084, 3.06, 15.84], [10.457, 6.597, 18.589], [7.697, 10.386, 15.381], [8.526, 6.579, 16.545], [4.499, 8.866, 16.767], [10.447, 2.861, 18.48], [3.258, 2.871, 14.517], [7.457, 8.481, 17.113], [1.252, 4.808, 18.786], [5.223, 7.172, 20.107], [8.925, 2.792, 17.176], [10.309, 1.417, 20.612], [5.595, 6.298, 17.799], [8.662, 9.905, 16.811], [2.923, 9.873, 12.197]]}, "structure_after_r2SCAN": {"cell_angstrom": [10.5, 10.5, 30.0], "elements": "O Si O Si O O O O O O Si O Si O O O O Si O Si O O O Si O O Si O O O O Si Si Si O O Si O Si O O O O O O O Si Si Si O Si O Si Si O Si O O O O Si O Si Si O O O O O O Si O O Hf O O Hf Hf Hf Hf O Hf O O Hf O Hf Hf Hf Hf O Hf O O O Hf O O Hf Hf O O O O O O O O O O O Hf Hf O O O O O Hf O Hf Hf O Hf Hf O O O Hf O O O O O O O Hf O O O O O O O O O V O Sm Sm O O O V O O Sm O O O O Sm O V O O V O", "tags": "011100111010010010100100011001100000111000110001110100000111101111111011211212222112122221111221122112222122121211212221211211122221121111121211111111111111111111111111", "positions_angstrom": [[3.092, 1.121, 7.844], [6.665, 1.348, 14.529], [5.281, 5.962, 10.106], [5.678, 9.18, 10.866], [2.183, 6.984, 6.053], [3.866, 6.94, 8.094], [1.683, 2.084, 9.962], [0.853, 1.164, 12.405], [4.821, 2.444, 12.122], [9.058, 6.115, 8.762], [2.724, 9.257, 10.639], [5.565, 9.463, 7.686], [1.804, 0.98, 8.81], [10.465, 6.194, 10.816], [3.583, 2.873, 6.03], [0.832, 9.074, 6.692], [9.648, 1.906, 10.485], [8.568, 6.41, 7.252], [1.851, 7.918, 10.787], [7.041, 9.083, 8.248], [3.903, 4.361, 8.327], [7.217, 1.708, 13.046], [1.005, 6.893, 8.365], [4.42, 4.039, 6.813], [9.868, 6.897, 6.363], [5.78, 7.942, 11.892], [6.208, 1.648, 11.754], [9.535, 0.22, 5.684], [8.294, 2.97, 8.313], [4.844, 3.888, 14.359], [4.246, 9.043, 10.141], [8.001, 0.454, 6.216], [0.483, 0.132, 6.418], [3.167, 1.306, 6.239], [6.786, 10.088, 5.478], [8.024, 4.979, 6.629], [5.402, 5.391, 14.193], [8.66, 4.239, 10.607], [8.951, 5.783, 10.297], [7.524, 7.674, 7.494], [7.779, 2.079, 6.038], [0.487, 0.898, 7.865], [6.922, 8.982, 9.828], [2.131, -0.261, 14.593], [7.997, 10.326, 7.746], [5.934, 3.531, 7.02], [3.774, 6.914, 6.449], [8.412, 2.779, 9.931], [4.324, 2.556, 13.681], [1.912, 10.047, 9.517], [7.532, 3.424, 6.962], [5.839, 5.457, 12.621], [3.947, 5.738, 9.2], [5.308, 9.598, 6.089], [4.627, 8.132, 5.738], [0.841, 7.464, 6.841], [4.285, 0.281, 5.672], [6.98, 2.227, 10.463], [5.834, 0.102, 11.558], [7.081, 2.55, 15.53], [0.616, 2.235, 11.202], [4.343, 5.45, 5.985], [1.318, 6.667, 9.949], [6.151, 6.439, 11.415], [0.743, 3.688, 11.8], [7.055, 2.882, 18.209], [8.902, 1.176, 16.528], [2.568, 5.641, 10.054], [7.752, 6.517, 11.073], [1.712, 0.873, 5.607], [1.528, 10.342, 13.05], [1.536, 6.436, 14.194], [2.707, 2.982, 22.097], [5.47, 1.215, 18.691], [8.943, 4.285, 16.507], [7.908, 8.228, 24.051], [2.993, 10.052, 20.068], [9.204, 2.977, 23.679], [1.293, 8.23, 22.578], [3.956, 2.978, 23.681], [5.428, 9.978, 22.289], [2.91, -0.306, 16.461], [9.354, 8.933, 16.075], [7.957, 6.477, 22.093], [8.234, 9.971, 19.964], [7.907, 1.23, 24.051], [9.204, 6.477, 23.679], [9.206, 9.977, 23.68], [6.541, 1.228, 22.576], [5.35, 4.958, 18.934], [6.739, 4.637, 20.427], [3.009, 3.018, 20.027], [6.66, 5.561, 15.102], [7.956, 9.976, 22.094], [2.658, 8.231, 24.054], [0.365, 8.007, 14.631], [1.494, 8.085, 16.342], [2.658, 4.734, 24.055], [1.292, 4.731, 22.58], [5.485, 8.054, 18.206], [3.904, 4.834, 20.338], [-0.152, 4.728, 24.101], [2.658, 1.231, 24.054], [7.908, 4.729, 24.052], [0.179, 6.48, 22.29], [2.062, 6.377, 18.461], [7.958, 2.978, 22.093], [5.101, 8.227, 24.099], [1.932, 8.151, 20.38], [5.43, 2.977, 22.29], [1.606, 2.883, 18.713], [3.956, 9.977, 23.68], [3.062, 6.573, 16.194], [2.166, 4.538, 16.318], [5.1, 1.227, 24.102], [9.382, 8.234, 20.227], [0.179, 2.978, 22.292], [0.179, 9.98, 22.291], [6.542, 4.728, 22.576], [6.793, 1.267, 20.41], [1.291, 1.229, 22.58], [8.272, 6.545, 19.921], [6.834, 8.309, 20.174], [6.541, 8.228, 22.576], [0.346, 1.234, 18.8], [4.052, 1.284, 20.205], [1.553, 1.64, 16.491], [2.707, 9.979, 22.096], [3.955, 6.477, 23.679], [5.428, 6.477, 22.289], [2.708, 6.481, 22.095], [9.269, 4.73, 20.035], [4.196, 6.376, 14.608], [-0.15, 8.228, 24.103], [1.557, 4.926, 20.445], [4.569, 3.126, 18.631], [8.241, 2.963, 20.015], [0.309, 3.348, 14.826], [-0.843, 10.084, 18.414], [-0.15, 1.227, 24.103], [1.916, 10.178, 18.299], [5.1, 4.727, 24.101], [6.858, 6.361, 18.437], [4.722, 9.691, 19.164], [0.396, 9.186, 13.023], [7.14, 10.46, 18.192], [2.736, 6.36, 20.087], [4.386, 0.785, 17.024], [0.461, 8.242, 18.482], [0.064, 5.052, 13.301], [9.347, 6.772, 14.372], [5.054, 1.276, 14.395], [1.546, 1.057, 20.472], [1.778, 3.009, 15.484], [9.506, 6.58, 18.138], [7.216, 10.439, 15.122], [8.105, 6.573, 16.231], [3.997, 8.434, 16.86], [9.556, 2.736, 18.348], [2.751, 2.517, 14.067], [6.96, 8.496, 16.782], [0.3, 4.675, 18.249], [4.321, 6.989, 19.666], [8.237, 2.787, 16.843], [9.399, 1.25, 20.316], [4.6, 6.049, 17.38], [8.088, 9.955, 16.58], [2.793, 10.001, 12.066]]}, "notes_on_the_results": {"known_limit": "Where our DFT code holds a lanthanide's 4f shell in the core, it uses pslibrary's PAW files with an added f projector. That projector was set by agreement with VASP, so a repeat in VASP isn't wholly independent. "}, "run_times": ["melt and quench of 2 cells with the learned potential PET-MAD, 64 runs (168 atoms): 2,203 to 5,305 s each on 4 vCPUs (AMD EPYC, Intel Xeon).", "r²SCAN relaxation in our DFT code, 128 runs (168 atoms): 153 to 782 s each on 16 vCPUs (AMD EPYC, Intel Xeon).", "HSE06 single point in our DFT code, 4 runs (168 atoms): 536 to 917 s each on 16 vCPUs (AMD EPYC)."]}